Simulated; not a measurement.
{"formula": "Fe2Pd8Ag", "space_group": "C2/m", "property": "relaxed structure and formation energy", "method": {"name": "r²SCAN", "program": "dft", "known_error": "On magnetic metals in our tests, it missed measured formation enthalpies by 0.08 eV per atom and volumes by 2% on average. Its competing phases and elements may have used any of our builds. Put on one zero, their energies agreed within 0.13 meV per atom in nine of ten, but about one magnetic run in fifty ended in another state."}, "notes": ["A learned potential took the relaxation's first steps, and DFT finished it. No distortion of lower symmetry was looked for, except any that an order of spins or orbitals brings, so the crystal may be unstable against one.", "The hull is built from a list of measured and predicted phases of these elements, in the same method. Most of those were relaxed by a learned potential and then loosely by DFT, which in a few left the potential's cell as it was.", "In our tests the cohesive energies of 22 transition metals missed by 0.4 eV per atom on average, and a compound carries its elements' errors in proportion.", "The states at the Fermi level are averaged over about 0.1 eV.", "A label such as Pd1 counts that element's sites, in the structure's order.", "The formation energy is relative to ferromagnetic bcc Fe, fcc Pd (ferromagnetic in r²SCAN, unlike the real metal; the moments lower that metal by about 10 meV per Pd atom) and fcc Ag.", "Our list of phases has no other structure of this formula, so none was compared.", "r²SCAN puts the magnetic metals Cr, Fe and Co too low in energy beside many of their compounds, so one that has been made can seem unstable, most of all where that element is among its competing phases. In our tests, the formation energies of CoSb, Co₂P, Zr₂Co, HfCo₂, FeGe, FeSi and Cr₃Si lay about 0.1 to 0.2 eV per atom above measured ones, but those of Pt's alloys with Cr or Fe (CrPt₃, FePt, FePt₃ and Fe₃Pt) lay about as far below.", "r²SCAN can give a metal moments that are too large, or that the real one lacks, and can choose the wrong order."], "values": {"formation_energy_eV_per_atom": -0.123, "energy_above_hull_meV_per_atom": 20, "cohesive_energy_eV_per_atom": 4.21, "band_gap_eV": 0.0, "states_at_fermi_level_per_eV_per_atom": 0.59, "unenhanced_sommerfeld_coefficient_mJ_per_K2_per_mol_of_atoms": 1.4, "density_g_per_cm3": 10.93, "volume_Å3_per_atom": 14.79, "magnetic_order": "ferromagnetic", "kind_of_order_is_decided_in_this_method": true, "net_moment_μB_per_formula_unit": 9.05, "dimensions_of_bonding": 3, "is_polar": false, "nearest_neighbours_Å": {"Fe–Pd": 2.61, "Pd–Ag": 2.72}, "neighbours": {"Fe": "10 Pd at 2.61 to 2.74 Å and 2 Fe at 2.97 Å [cuboctahedron]", "Pd1": "3 Fe (2 at 2.64 and 1 at 2.72 Å), 8 Pd at 2.70 to 2.96 Å and 1 Ag at 2.83 Å [cuboctahedron]", "Pd2": "3 Fe (1 at 2.61 and 2 at 2.74 Å), 8 Pd (4 at 2.70, 2 at 2.74 and 2 at 2.82 Å) and 1 Ag at 2.72 Å [cuboctahedron]", "Pd3": "3 Fe (2 at 2.62 and 1 at 2.66 Å), 7 Pd at 2.70 to 2.93 Å and 2 Ag at 2.86 Å [cuboctahedron]", "Pd4": "1 Fe at 2.63 Å, 9 Pd at 2.72 to 2.93 Å and 2 Ag at 2.81 Å [cuboctahedron]", "Ag": "12 Pd at 2.72 to 2.86 Å [cuboctahedron]"}, "shortest_distances_of_other_pairs_Å": {"Fe–Ag": 3.79, "Ag–Ag": 3.94}, "lowest_mixture_of_other_formulas": [{"formula": "Fe2Pd7", "space_group": "Fmmm", "share_of_atoms": 0.818, "formation_energy_eV_per_atom": -0.157, "structure_is_by_analogy": true}, {"formula": "PdAg", "space_group": "R-3m", "share_of_atoms": 0.182, "formation_energy_eV_per_atom": -0.076, "structure_is_from": "the Materials Project"}], "energy_above_that_mixture_meV_per_atom": 20}, "structure": {"cell": {"a": 13.851, "b": 3.942, "c": 6.235, "beta": 107.12}, "sites": [["Fe", "4i", 0.2756, 0, 0.3474], ["Pd", "4i", 0.1015, 0, 0.4666], ["Pd", "4i", 0.1824, 0, 0.9174], ["Pd", "4i", 0.3526, 0, 0.7911], ["Pd", "4i", 0.4533, 0, 0.2754], ["Ag", "2a", 0, 0, 0]], "relaxed_in": "r²SCAN", "before_relaxation": {"source": "a calculated one from the Alexandria database", "space_group": "C2/m", "cell": {"a": 14.015, "b": 3.956, "c": 6.276, "beta": 106.67}, "sites": [["Fe", "4i", 0.2748, 0, 0.3494], ["Pd", "4i", 0.1007, 0, 0.4655], ["Pd", "4i", 0.1829, 0, 0.9147], ["Pd", "4i", 0.3536, 0, 0.7939], ["Pd", "4i", 0.453, 0, 0.276], ["Ag", "2a", 0, 0, 0]]}}, "run_times": {"relaxation_and_ground_state": ["The learned potential PET-OMat, first guess at the structure, which DFT may not use (11 atoms): 11 s on 4 vCPUs (AMD EPYC).", "r²SCAN single point, 2 runs (11 atoms): 15 s (72 k-points, spin-polarised) and 26 s (336 k-points, light settings) on 4 vCPUs (AMD EPYC).", "r²SCAN single point, 21 runs (spin-polarised): from 14 s (11 atoms, 288 k-points, light settings) to 77 s (44 atoms, 96 k-points, light settings) on 16 vCPUs, summing to 13 min.", "r²SCAN relaxation, 2 runs (spin-polarised): 24 s (11 atoms, 240 k-points, 5 steps) and 86 s (22 atoms, 294 k-points, 4 steps) on 16 vCPUs (AMD EPYC).", "r²SCAN single point with band energies (11 atoms, 588 k-points, bands at 404 k-points, spin-polarised): 55 s on 16 vCPUs (AMD EPYC).", "Together these used 4.1 vCPU-hours."]}}